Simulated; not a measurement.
{"formula": "V2OF5", "space_group": "P1", "property": "Bader charges", "method": {"name": "r²SCAN+U (U = 1 eV on V), with Bader's analysis of the density", "program": "our DFT code", "known_error": "In our tests on over 100 crystals, our DFT code's and VASP's mean charges of an element differed by 0.01 e in the median, and by about 0.3 e at most, in perchlorates, where our DFT code's match a calculation with all the electrons."}, "notes": ["Sites are numbered by element in the order of the structure's list, and are given only where an element's atoms differ by 0.05 e or more.", "A Bader charge is not an oxidation state: in a salt it's usually smaller, and in an alloy it also counts how the atoms share the space.", "Our own script averages the atoms' charges, and gives any maximum of the density on a bond between two like atoms of a non-metal or metalloid to those atoms.", "The remaining notes are on the crystal's structure and ground state.", "In our tests on five chlorides and bromides, the gap in r²SCAN with a U was up to 1.5 eV too narrow. We have tested no fluoride, whose gap may be several eV too narrow.", "r²SCAN+U can choose the wrong magnetic order, or give one to a crystal that really has none."], "caution": "The crystal's structure or ground state is in some doubt; see the notes after the results.", "structure": {"cell": {"a": 5.151, "b": 5.321, "c": 16.986, "alpha": 83.08, "beta": 81.5, "gamma": 61.22}, "sites": [["V", "1a", 0, 0, 0], ["V", "1a", 0.1114, 0.1419, 0.63], ["V", "1a", 0.2193, 0.2715, 0.2427], ["V", "1a", 0.3537, 0.3537, 0.8837], ["V", "1a", 0.4925, 0.4984, 0.4985], ["V", "1a", 0.6267, 0.6241, 0.1262], ["V", "1a", 0.7459, 0.7313, 0.7496], ["V", "1a", 0.8544, 0.9085, 0.3784], ["O", "1a", 0.013, 0.4084, 0.6873], ["O", "1a", 0.2131, 0.211, 0.9571], ["O", "1a", 0.7569, 0.1825, 0.4317], ["O", "1a", 1.0063, 0.4194, 0.1696], ["F", "1a", 0.0405, 0.0267, 0.2846], ["F", "1a", 0.2036, 0.8226, 0.5635], ["F", "1a", 0.2191, 0.835, 0.0894], ["F", "1a", 0.2504, 0.6696, 0.4122], ["F", "1a", 0.2744, 0.2897, 0.5371], ["F", "1a", 0.2874, 0.6847, 0.939], ["F", "1a", 0.4649, 0.4623, 0.2143], ["F", "1a", 0.4491, 0.0762, 0.8085], ["F", "1a", 0.4872, 0.0698, 0.33], ["F", "1a", 0.5104, 0.8973, 0.6612], ["F", "1a", 0.5207, 0.5406, 0.7937], ["F", "1a", 0.5345, 0.946, 0.1842], ["F", "1a", 0.7047, 0.7086, 0.4618], ["F", "1a", 0.7044, 0.3105, 0.0631], ["F", "1a", 0.7264, 0.325, 0.5864], ["F", "1a", 0.7605, 0.1621, 0.9119], ["F", "1a", 0.7712, 0.7846, 0.0354], ["F", "1a", 0.9715, 0.5541, 0.3177], ["F", "1a", 0.9637, 0.9351, 0.7107], ["F", "1a", 0.9751, 0.597, 0.8393]], "relaxed_in": "r²SCAN+U (U = 1 eV on V)", "starting_structure": "a calculated one from the Materials Project"}, "values": {"mean_charges_e": {"V": 2.24, "O": -0.9, "F": -0.71}, "charges_of_unlike_sites_e": {"V1": 2.18, "V2": 2.29, "V3": 2.3, "V4": 2.29, "V5": 2.19, "V6": 2.18, "V7": 2.19, "V8": 2.29}, "mean_basin_volumes_Å3": {"V": 7.3, "O": 15.0, "F": 14.0}}, "ground_state": {"method": "r²SCAN+U", "program": "our DFT code", "energy_above_hull_meV_per_atom": 0, "magnetic_order": "ferromagnetic", "kind_of_order_is_decided_in_this_method": false}, "notes_on_the_results": {"notes": ["The remaining notes are on the crystal's structure and ground state.", "The magnetic order is undecided, since the lowest states are too close to rank with confidence."]}, "run_times": {"this_property": ["Our DFT code, r²SCAN+U single point with Bader charges (32 atoms, 112 k-points, spin-polarised): 4.5 min on 16 vCPUs (Intel Xeon)."]}}